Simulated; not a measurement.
{"formula": "NiPd", "space_group": "Cmcm", "property": "electric field gradients and quadrupole couplings", "method": {"name": "r²SCAN", "program": "our DFT code", "known_error": "In our tests on 74 crystals, none a known magnet or with a U, 83 quadrupole couplings lay typically 10% from the measured ones, but small ones can be far off, and in four salts with nearly degenerate d orbitals Fe's Mössbauer splittings were mostly 1.6 to 3 times too large."}, "notes": ["The gradients are for atoms at rest. Vzz is the tensor's principal value of largest size. A coupling is the size of eQVzz/h, for the isotope's tabulated quadrupole moment Q (Stone, IAEA, INDC(NDS)-0833, 2021).", "The gradient at Pd is what is left of large parts that cancel. In our repeats of gradients over 0.3 × 10²¹ V/m² that passed our other checks, our DFT code's and VASP's sizes differed by over a quarter at 3 of 36 sites of Pd and 12 of 55 of Pt.", "The gradient at Ni is less sure than the known error says. In our repeats of gradients over 0.3 × 10²¹ V/m² that passed our other checks, our DFT code's and VASP's sizes differed by over a quarter at 17 of 48 sites of Ni and 12 of 44 of Ir, against 4% of all others.", "The gradients are those of the magnetic state, whose order, uneven filling of the orbitals or slight distortion can give a site a gradient or an asymmetry that the structure's symmetry forbids. Where it makes a site's atoms differ, the largest is given. An NQR line leaves out the hyperfine field of that order, which would split it.", "The remaining notes are on the crystal's structure and ground state.", "r²SCAN can give a metal moments that are too large, or that the real one lacks, and can choose the wrong order."], "caution": "Some of these results are doubtful; see the notes after them.", "values": {"sites": {"Ni": {"Vzz_1e21_V_per_m2": -1.05, "asymmetry": 0.96, "Vzz_axis": "along a", "isotope": "61Ni", "quadrupole_coupling_size_MHz": 4.09, "highest_NQR_line_MHz": 2.34}, "Pd": {"Vzz_1e21_V_per_m2": 1.3, "asymmetry": 0.81, "isotope": "105Pd", "quadrupole_coupling_size_MHz": 20.8, "highest_NQR_line_MHz": 5.68}}}, "structure": {"cell": {"a": 2.653, "b": 9.698, "c": 4.025}, "sites": [["Ni", "4c", 0, 0.0641, 0.25], ["Pd", "4c", 0, 0.3292, 0.25]], "relaxed_in": "r²SCAN", "starting_structure": "a calculated one from the Alexandria database"}, "ground_state": {"method": "r²SCAN", "program": "our DFT code", "energy_above_hull_meV_per_atom": 87, "magnetic_order": "ferromagnetic"}, "notes_on_the_results": {"notes": ["By Löwdin's projections, Ni's d orbitals hold 8.76 electrons, and dxy + dx²−y² − (dxz + dyz)/2 − dz² is −0.09, with z along the axis of Vzz. These counts move charge from anions to cations, so they compare only between sites with like neighbours, and to about 0.03 electron. A positive imbalance makes Vzz more positive, but uneven p orbitals, which aren't counted, often outweigh it.", "At Pd, a coarser mesh of k-points may change the gradient by up to a quarter, or by 0.04 × 10²¹ V/m² where it is small.", "Where the asymmetry is near 1, Vzz's sign and axis say little.", "The remaining notes are on the crystal's structure and ground state.", "Another structure of this formula, one from the Materials Project in space group R-3m, lies 38 meV per atom below the crystal."]}, "run_times": {"this_property": ["Our DFT code, r²SCAN single point with electric field gradients, 2 runs (4 atoms, spin-polarised): 76 s (7,986 k-points) and 2.4 min (20,412 k-points) on 16 vCPUs (AMD EPYC).", "Our DFT code, r²SCAN single point (4 atoms, 4,480 k-points, spin-polarised): 56 s on 16 vCPUs (AMD EPYC).", "Together these used 73 vCPU-minutes."]}}